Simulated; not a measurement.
{"formula": "Ca2CoGa3", "space_group": "P6_3/mmc", "property": "orbital make-up of the electronic states", "method": {"name": "r²SCAN, with Löwdin's projections of the states", "program": "our DFT code", "known_error": "In our tests on 61 crystals, our DFT code and VASP agreed within 0.05 eV on a centre and 1 point on a share nine times in ten, but another choice of orbitals often changes a share by 10 to 60% of itself, and typically moves a centre by 0.1 eV, or by 0.3 for an early metal's d and 0.7 for a metal's p."}, "notes": ["Our DFT code projects the states on free atoms' orbitals, made orthogonal by Löwdin's method, and our own script averages over energy, so counts and shares are approximate.", "A shell's centre is the mean energy of the middle 80% of its filled states, over all its element's atoms, and its marks are the means around their 10% and 90% points. Its count includes its share of the bonds, so a formally empty shell has one too.", "Energies are from the Fermi level, and states are counted down to −12 eV, or −17 for Ga 4s and Ga 4p. A shell may have gaps between its marks, so its centre is a mean and needn't be a level. Weight in a distant band can pull a mark far out, and the centre too.", "Densities of states are of both spins, and are converged to about 5%, except beside narrow peaks and in dips. Those at the Fermi level are averaged over about 0.1 eV, so beside a steep edge they take in its tail.", "The rest of the states lies in shells that aren't named, such as most elements' outer s, or in no orbital, as between the atoms. Most metals' empty p shells aren't projected on, so their neighbours' counts and shares take in part of that weight.", "The empty d shell of Ca is projected on for the shares, and not for the counts.", "The d shell of Ca is wide enough to take in part of the neighbours' states, so its weight at the Fermi level can be too high.", "The remaining notes are on the crystal's structure and ground state.", "r²SCAN puts the magnetic metals Cr, Fe and Co too low in energy beside many of their compounds, so one that has been made can seem unstable, most of all where that element is among its competing phases.", "r²SCAN can give a metal moments that are too large, or that the real one lacks, and can choose the wrong order."], "caution": "The crystal's structure or ground state is in some doubt; see the notes after the results.", "structure": {"cell": {"a": 5.538, "c": 8.459}, "sites": [["Ca", "4f", "1/3", "2/3", 0.054], ["Co", "2a", 0, 0, 0], ["Ga", "6h", 0.8419, 0.6838, 0.25]], "relaxed_in": "r²SCAN", "starting_structure": "a calculated one from the Alexandria database"}, "values": {"filled_shells": {"Co 3d": {"electrons_per_atom": 7.9, "centre_eV": -1.65, "lower_mark_eV": -2.8, "upper_mark_eV": -0.5}, "Ga 4s": {"electrons_per_atom": 1.3, "centre_eV": -6.2, "lower_mark_eV": -9.2, "upper_mark_eV": -2.3}, "Ga 4p": {"electrons_per_atom": 2.7, "centre_eV": -2.62, "lower_mark_eV": -6.9, "upper_mark_eV": -0.5}}, "states_at_the_fermi_level_per_eV_per_atom": 0.42, "mean_states_per_eV_per_atom_in_ranges_from_the_fermi_level": {"−1.5 to 0 eV": 0.78, "−0.3 to 0 eV": 0.49, "0 to 0.3 eV": 0.4, "0 to 1.5 eV": 0.41}, "shares_at_the_fermi_level_percent": {"Co 3d": 38, "Ga 4p": 34, "Ca 3d": 19, "Ga 4s": 3, "the rest": 5}, "states_at_the_fermi_level_per_eV_per_atom_of_its_element": {"Ca 3d": 0.24, "Co 3d": 0.97, "Ga 4s": 0.025, "Ga 4p": 0.29}}, "ground_state": {"method": "r²SCAN", "program": "our DFT code", "energy_above_hull_meV_per_atom": 86, "magnetic_order": "antiferromagnetic"}, "notes_on_the_results": {"notes": ["Within 1.5 eV of the Fermi level the density of states, per eV and atom and averaged over about 0.1 eV, is highest (1.04) at −0.65 eV. It stays above half of that from −2.78 to −0.18 eV, which reaches beyond those 1.5 eV. Within 1.5 eV of the Fermi level it is lowest (0.27) at +0.80 eV.", "The remaining notes are on the crystal's structure and ground state.", "A non-collinear magnetic order, of which none was calculated, is likely to be lower."]}, "run_times": {"this_property": ["Our DFT code, r²SCAN single point with density of states, 2 runs (24 atoms, 140 k-points, 672-point k-mesh for the density of states, spin-polarised): 3.7 to 4.0 min each on 16 vCPUs (AMD EPYC).", "Of these, the runs added for the analysis of the shells (methods run: r²SCAN) used 59 vCPU-minutes.", "Of these, the runs added for the analysis of the Fermi level (methods run: r²SCAN) used 63 vCPU-minutes.", "A calculation may also rest on runs that weren't added for it."]}}